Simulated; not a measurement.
{"formula": "Rb2MnU3O11", "space_group": "R-3c", "property": "refractive index and optical absorption", "method": {"name": "r²SCAN+U by independent particles, moved to HSE06's gap, without excitons, local fields, phonons or spin–orbit coupling", "program": "dft", "known_error": "We have no test on magnets, and in our tests on 54 other crystals with direct gaps over 1.2 eV, it missed the refractive index measured below the gap by 3% on average."}, "notes": ["The onsets share the error of HSE06's gap. In our tests on eight chalcogenides of divalent manganese, HSE06 missed the measured gap by 0.3 eV on average, and was about 1 eV too narrow in the one oxide.", "The remaining notes are on the crystal's structure and ground state.", "In our tests on oxides of divalent Mn or Ni, the gap in r²SCAN with a U was mostly too narrow, by up to 1.8 eV.", "With spin–orbit coupling a gap in r²SCAN+U is usually too narrow, so it needn't be nearer the real one than the gap without.", "r²SCAN+U can choose the wrong magnetic order, or give one to a crystal that really has none."], "caution": "Some of these results are doubtful; see the notes after them.", "values": {"refractive_index_at_long_wavelengths": 2.14, "electronic_permittivity": 4.56, "refractive_index_at_589_nm": 2.24, "refractive_index_at_589_nm_by_polarisation": {"across c": 2.25, "along c": 2.22}, "birefringence_at_long_wavelengths": 0.027, "birefringence_at_589_nm": 0.028, "abbe_number": 13, "onset_of_direct_absorption_at_1_per_μm_eV": 3.09, "onset_above_band_gap_eV": 0.0, "onset_of_direct_absorption_at_10_per_μm_eV": 3.62, "direct_absorption_at_589_nm_per_μm": 0, "efficiency_of_an_ideal_solar_cell_0.5_μm_thick_by_direct_absorption_percent": 3.5}, "structure": {"cell": {"a": 6.861, "c": 37.662}, "sites": [["Rb", "12c", 0, 0, 0.1729], ["Mn", "6b", 0, 0, 0], ["U", "18e", 0.3672, 0, 0.25], ["O", "12c", 0, 0, 0.0953], ["O", "18e", 0.7486, 0, 0.25], ["O", "36f", 0.0225, 0.2734, 0.5336]], "relaxed_in": "r²SCAN+U (U = 1.7 eV on Mn and 1 eV on uranium)", "starting_structure": "a measured one from the Crystallography Open Database"}, "ground_state": {"method": "r²SCAN+U", "program": "dft", "energy_above_hull_meV_per_atom": 0, "magnetic_order": "ferromagnetic"}, "notes_on_the_results": {"notes": ["Every transition is moved up by 1.16 eV, which makes the least direct gap 3.09 eV, as in HSE06. That is also its band gap.", "The transition across r²SCAN+U's least direct gap, at Γ, is weak: its Kane energy 2|p|²/m is 0.25 eV, as a mean over polarisations (0.38 across c and 0.00 along c). Several states lie at each end, and the Kane energy is summed over those at one end. The first transition at that point whose mean Kane energy is 1 eV or more lies 0.47 eV higher.", "Some polarisation reaches 1 per μm at 3.09 eV, and at 3.28 eV all of them do, a spread of 0.19 eV. By axis, it is first reached at 3.09 eV across c and 3.28 eV along c.", "Up to 10 eV, the mean ε₂, smoothed, has peaks of 4.1 at 4.6 eV, 3.3 at 6.0 eV, 3.3 at 7.4 eV and 3.5 at 9.6 eV.", "Sunlight (AM1.5G) offers 1.4 mA/cm² above the band gap of 3.09 eV, of which a film 500 nm thick on a mirror, with no reflection at its front, absorbs 1.4. With only the radiative loss of a perfect absorber with that gap, a film's efficiency would be 3.5%.", "In a magnet one shift for all transitions is crude, and those within an ion's own shell, which colour many such crystals, are missing. If p, d or f levels of uranium form a band edge, spin–orbit coupling mixes them, which can brighten a weak or forbidden transition, though not one that parity forbids, and can shrink the spread between polarisations. r²SCAN+U misplaces the f levels of uranium, so the transitions from or to them are unreliable.", "Spin–orbit coupling, which is left out, narrows the band gap by an estimated 0.39 eV, and may move the onsets by as much. The Abbe number would be lower, with the edge so near to blue light. A solar cell's efficiency could be far from this one.", "The remaining notes are on the crystal's structure and ground state.", "The ground state's band edges weren't searched for again with spin–orbit coupling, so its gap with that may be too wide."]}, "run_times": {"this_property": ["HSE06 single point with band energies (34 atoms, 16 k-points, bands at 3 k-points, spin-polarised): 6.3 min on 16 vCPUs (AMD EPYC).", "r²SCAN+U single point with independent-particle optics, 2 runs (34 atoms, 128 k-points, spin-polarised): 76 s (1 k-point for the optics, 132 empty bands) and 62 min (189 empty bands) on 16 vCPUs (AMD EPYC).", "Together these used 18 vCPU-hours."]}}